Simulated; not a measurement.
{"material": "amorphous Si₃₅Al₃₄La₃₁ oxide", "family": "amorphous high-κ oxides", "design": {"base": "Al", "second": "La", "second_percent": 31, "third": "Si", "third_percent": 35, "fourth": null, "fourth_percent": 0, "nitrogen": 0}, "nominal_atomic_percent": {"Al": 12.71, "La": 11.59, "O": 62.62, "Si": 13.08}, "method": "One cell of this glass, which learned potentials quenched from the melt and DFT then relaxed. One cell's values scatter about the glass's. Springs kept the hot anions from pairing. So fast a quench leaves more disorder than a real glass has, and the composition may really crystallise or unmix. VASP then calculated the cells in r²SCAN+rVV10 at one k-point, without spin. A cell counts as relaxed if no force is over 0.15 eV/Å. A learned potential proposes how the ions follow a strain or a field, and directions in which it slides are pinned. That can leave one cell's modulus a fifth too high. The moduli are Voigt's averages, an upper bound. Neighbours are counted within 1.32 times the cation's usual distance to its three nearest anions, and their means are over the cations. The mean bond length averages each kind of bond's median. The formation energy is from the elements' crystals and molecules, whose runs had their own cutoff and k-meshes, with no correction. The electrons' responses are plain r²SCAN's. The spectrum is of independent electrons on a finer mesh, with the empty bands raised by HSE06's shift. Tauc's line is fitted where α is 30,000 to 200,000 per cm, and no gap is given where it ends well below the cells' lowest transitions. The index is at 633 nm, from ε∞ in a finite field, with that spectrum's dispersion.", "check_against_measurements": {"summary": "Against measurements on dense films and bulk glasses of oxides and oxynitrides, this method's mean error, and its root-mean-square error in a change, were: density 1% low and 5% (45 cases); Young's modulus 18% low and 21% (29 cases); index 1% high and 3% (34 cases); dielectric constant κ 3% low and 37% (76 cases); Tauc gap 13% low and 23% (31 cases, and 1 with no value). Over amorphous materials of all sorts, they were 1% high and 2% for 50 bond lengths, and 1% high and 13% for 53 coordination numbers. No formation energy or thermal conductivity was compared.", "properties": {"density": {"bar": "met", "least_change_taken_as_resolved": "12%"}, "Young's modulus": {"bar": "missed, with an error in a change of 21% (23% among films), against a bar of 11% and 64% for predicting no change", "least_change_taken_as_resolved": "26%"}, "refractive index": {"bar": "missed, with an error in a change of 4.1% among films, against a bar of 3.5% and 19% for predicting no change", "least_change_taken_as_resolved": "7%"}, "dielectric constant κ": {"bar": "missed, with an error in a change of 37% (45% among films), against a bar of 15% and 90% for predicting no change", "least_change_taken_as_resolved": "57%"}, "Tauc gap": {"bar": "missed, with an error in a change of 23%, against a bar of 9% and 39% for predicting no change", "least_change_taken_as_resolved": "26%"}, "mean bond length": {"bar": "missed, with an error in a change of 2.7% among films, against a bar of 2% and 22% for predicting no change", "least_change_taken_as_resolved": "4%"}, "mean coordination number": {"bar": "missed, with an error in a change of 13% (15% among films), against a bar of 10% and 69% for predicting no change", "least_change_taken_as_resolved": "17%"}}}, "atoms_in_the_cell": {"Al": 13, "La": 11, "O": 62, "Si": 13}, "density_g_per_cm3": 4.063, "youngs_modulus_gpa": 91.684, "mean_coordination": 4.973, "mean_bond_length_angstrom": 2.052, "formation_energy_ev_per_atom": -3.342, "bulk_modulus_gpa": 76.427, "shear_modulus_gpa": 35.261, "failures": [], "structure_from_the_learned_potential": {"cubic_cell_side_angstrom": 10.982, "positions_angstrom": {"Al": [[4.629, 4.274, 2.061], [10.54, 0.98, 5.638], [9.872, 7.31, 5.91], [5.38, 4.313, 9.889], [3.549, 2.482, 10.332], [5.855, 0.45, 10.088], [3.815, 7.171, 9.349], [8.662, 3.309, 5.52], [10.11, 9.366, 3.863], [1.468, 3.59, 8.327], [5.117, 5.26, 7.198], [8.937, 7.849, 1.551], [3.166, 10.266, 9.498]], "La": [[9.117, 0.644, 1.557], [5.531, 2.13, 6.88], [2.833, 0.81, 3.873], [3.15, 5.055, 4.669], [10.49, 9.838, 9.217], [4.049, 8.72, 6.383], [4.812, 9.006, 2.022], [7.42, 10.54, 4.878], [8.257, 5.559, 8.454], [0.398, 3.424, 0.389], [6.87, 6.7, 4.581]], "O": [[6.5, 0.011, 8.506], [0.805, 7.269, 9.402], [5.216, 5.512, 3.176], [7.182, 1.043, 2.847], [8.547, 10.058, 10.621], [1.033, 6.046, 0.752], [0.075, 0.376, 0.045], [2.322, 3.718, 9.832], [10.72, 4.428, 2.902], [10.971, 2.005, 2.371], [1.597, 10.825, 2.288], [9.059, 2.821, 0.486], [4.129, 0.721, 9.882], [0.676, 8.698, 3.865], [5.077, 6.61, 6.089], [4.82, 2.932, 9.011], [7.34, 7.898, 0.799], [6.796, 1.637, 10.945], [2.795, 7.025, 7.873], [3.501, 6.856, 0.077], [6.372, 9.215, 6.634], [7.633, 1.943, 5.748], [2.278, 9.95, 10.945], [4.104, 8.876, 8.995], [9.048, 8.516, 4.943], [8.339, 2.356, 8.985], [10.083, 5.351, 10.175], [1.823, 10.669, 8.343], [4.603, 3.76, 0.381], [4.983, 5.824, 8.961], [10.084, 1.158, 7.313], [10.28, 2.613, 4.885], [9.798, 0.029, 4.398], [3.295, 9.388, 4.05], [6.632, 4.413, 7.284], [2.092, 2.261, 7.412], [8.417, 6.623, 6.584], [2.301, 1.705, 0.489], [5.297, 0.887, 4.625], [9.353, 3.765, 7.093], [4.662, 0.313, 2.212], [8.772, 9.773, 7.671], [10.092, 7.837, 0.211], [3.66, 0.268, 6.608], [8.46, 4.611, 4.347], [1.769, 3.069, 4.076], [7.093, 4.26, 10.284], [2.507, 7.217, 5.05], [5.963, 9.929, 0.051], [8.974, 6.483, 2.639], [1.057, 5.134, 7.604], [2.602, 7.533, 2.391], [6.2, 8.756, 3.73], [10.928, 2.928, 9.018], [4.881, 2.789, 2.958], [0.196, 7.673, 7.039], [2.924, 4.935, 2.023], [1.21, 0.411, 5.785], [9.247, 9.357, 2.355], [4.109, 4.062, 6.411], [7.106, 8.402, 9.145], [10.582, 6.151, 4.793]], "Si": [[2.182, 0.701, 7.09], [9.701, 5.459, 3.659], [5.614, 1.334, 3.068], [2.166, 8.226, 3.844], [10.943, 6.604, 10.628], [2.554, 6.322, 1.275], [7.809, 2.798, 10.474], [9.676, 2.514, 8.087], [0.244, 3.012, 3.581], [7.28, 9.05, 10.652], [7.206, 9.602, 7.969], [1.201, 6.709, 7.869], [1.573, 0.23, 0.74]]}}, "structure_relaxed_by_dft": {"cubic_cell_side_angstrom": 10.977, "positions_angstrom": {"Al": [[4.625, 4.277, 2.066], [10.518, 0.974, 5.633], [9.862, 7.333, 5.923], [5.381, 4.326, 9.902], [3.552, 2.489, 10.323], [5.848, 0.466, 10.077], [3.833, 7.168, 9.34], [8.645, 3.304, 5.522], [10.102, 9.364, 3.849], [1.471, 3.591, 8.319], [5.123, 5.235, 7.188], [8.913, 7.845, 1.549], [3.174, 10.257, 9.486]], "La": [[9.134, 0.651, 1.574], [5.538, 2.104, 6.882], [2.826, 0.815, 3.875], [3.156, 5.051, 4.672], [10.495, 9.835, 9.221], [4.058, 8.718, 6.369], [4.795, 9.003, 2.008], [7.417, 10.517, 4.856], [8.265, 5.533, 8.444], [0.408, 3.426, 0.385], [6.862, 6.682, 4.586]], "O": [[6.511, 0.022, 8.502], [0.806, 7.268, 9.399], [5.212, 5.52, 3.181], [7.176, 1.036, 2.835], [8.542, 10.063, 10.632], [1.026, 6.055, 0.76], [0.09, 0.377, 0.048], [2.324, 3.72, 9.825], [10.728, 4.437, 2.914], [0.02, 2.014, 2.37], [1.596, 10.812, 2.294], [9.065, 2.819, 0.496], [4.122, 0.733, 9.851], [0.656, 8.67, 3.84], [5.072, 6.59, 6.087], [4.832, 2.95, 9.009], [7.315, 7.899, 0.804], [6.782, 1.649, 10.942], [2.801, 7.025, 7.873], [3.513, 6.852, 0.078], [6.375, 9.224, 6.629], [7.64, 1.916, 5.756], [2.3, 9.948, 10.942], [4.113, 8.873, 8.979], [9.039, 8.525, 4.938], [8.338, 2.368, 8.986], [10.085, 5.341, 10.158], [1.822, 10.649, 8.335], [4.6, 3.764, 0.388], [4.99, 5.815, 8.946], [10.072, 1.141, 7.314], [10.266, 2.607, 4.88], [9.791, 0.034, 4.373], [3.277, 9.388, 4.06], [6.647, 4.394, 7.227], [2.08, 2.251, 7.412], [8.409, 6.644, 6.599], [2.318, 1.707, 0.493], [5.291, 0.889, 4.624], [9.367, 3.751, 7.082], [4.65, 0.311, 2.213], [8.79, 9.75, 7.674], [10.064, 7.831, 0.203], [3.65, 0.262, 6.588], [8.449, 4.602, 4.343], [1.773, 3.08, 4.107], [7.096, 4.269, 10.287], [2.488, 7.206, 5.052], [5.944, 9.94, 0.045], [8.976, 6.479, 2.632], [1.054, 5.137, 7.598], [2.607, 7.529, 2.391], [6.17, 8.739, 3.734], [10.93, 2.921, 9.015], [4.88, 2.794, 2.962], [0.2, 7.686, 7.042], [2.919, 4.933, 2.024], [1.193, 0.402, 5.776], [9.215, 9.354, 2.357], [4.117, 4.033, 6.397], [7.098, 8.41, 9.147], [10.545, 6.154, 4.814]], "Si": [[2.168, 0.691, 7.08], [9.692, 5.459, 3.663], [5.608, 1.336, 3.064], [2.156, 8.22, 3.842], [10.932, 6.603, 10.622], [2.553, 6.321, 1.274], [7.809, 2.802, 10.48], [9.679, 2.504, 8.086], [0.251, 3.016, 3.592], [7.267, 9.06, 10.655], [7.216, 9.602, 7.966], [1.205, 6.714, 7.865], [1.59, 0.231, 0.745]]}}, "run_times": ["melt and quench on the learned potential PET-MAD-S 1.6 (99 atoms): 8,271 s on 4 vCPUs (AMD EPYC).", "r²SCAN+rVV10 relaxation in VASP, 6 runs (99 atoms): 288 to 1,444 s each on 16 vCPUs (AMD EPYC, Intel Xeon).", "r²SCAN response to a field in VASP, 4 runs (99 atoms): 1,166 to 2,771 s each on 16 vCPUs (AMD EPYC, Intel Xeon).", "r²SCAN+rVV10 force constants in VASP, 4 runs (99 atoms): 640 to 1,504 s each on 16 vCPUs (AMD EPYC, Intel Xeon).", "r²SCAN+rVV10 elastic constants in VASP, 6 runs (99 atoms): 981 to 2,407 s each on 16 vCPUs (AMD EPYC, Intel Xeon).", "HSE06 levels in VASP, 4 runs (99 atoms): 160 to 325 s each on 16 vCPUs (AMD EPYC, Intel Xeon).", "r²SCAN optical spectrum in VASP, 4 runs (99 atoms): 709 to 937 s each on 16 vCPUs (AMD EPYC).", "melt and quench on the learned potential PET-MAD-S 1.6 (with VASP's single points, to correct its pressure), 5 runs (99 atoms): 7,376 to 8,951 s each on 4 vCPUs (AMD EPYC).", "r²SCAN response to a field in VASP (again, by damped steps, as the Born charges had missed their sum rule) (99 atoms): 2,907 s on 16 vCPUs (AMD EPYC)."]}